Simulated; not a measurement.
{"formula": "Cs4Au2HBr", "space_group": "P2/m", "property": "effective masses", "method": {"name": "r²SCAN+rVV10 without spin–orbit coupling or phonons, as the bare bands' conductivity masses, averaged over each edge's carriers at 300 K", "program": "The DFT code and BoltzTraP2 26.3.1", "known_error": "In our tests against HSE06 with spin–orbit coupling, r²SCAN's mean masses were 8% off for the electrons of 12 semiconductors and 13% off for the holes of nine, which were mostly too light."}, "notes": ["A carrier's mass is the harmonic mean over directions.", "The distance to the next band is the least at one k-point, among the states within 0.1 eV of the edge.", "Spin–orbit coupling on its heavy atoms can change the masses markedly.", "Coordinates of k are in the reciprocal axes of the conventional cell.", "The remaining notes are on the crystal's structure and ground state.", "In our tests on compounds of Rh, Ir, Pd, Pt or Au with oxygen or a halogen, the gap in r²SCAN+rVV10 was typically 30 to 50% narrower than HSE06's, which may itself be too wide."], "structure": {"cell": {"a": 8.559, "b": 4.926, "c": 8.663, "beta": 109.06}, "sites": [["Cs", "2m", 0.2298, 0, 0.731], ["Cs", "2n", 0.2368, 0.5, 0.26], ["Au", "1a", 0, 0, 0], ["Au", "1e", 0.5, 0.5, 0], ["H", "1f", 0, 0.5, 0.5], ["Br", "1g", 0.5, 0, 0.5]], "relaxed_in": "r²SCAN+rVV10", "starting_structure": "a calculated one from the Alexandria database"}, "values": {"electron_mass_mₑ": 0.68, "electron_masses_by_direction_mₑ": {"at 4° from the normal to the bc plane": 0.54, "along b": 0.56, "at 4° from c": 1.3}, "electron_density_of_states_mass_mₑ": 0.89, "effective_density_of_conduction_states_at_300_K_per_cm3": 2.1e+19, "conduction_bottom_at": "Γ", "distance_to_the_next_conduction_band_eV": 0.07, "hole_mass_mₑ": 1.2, "hole_masses_by_direction_mₑ": {"along b": 1.1, "at 9° from [10−1]": 1.2, "at 10° from [101]": 1.4}, "hole_density_of_states_mass_mₑ": 1.5, "effective_density_of_valence_states_at_300_K_per_cm3": 4.4e+19, "valence_top_at": "zone-boundary point k = (0.5, 0.5, −0.5)", "distance_to_the_next_valence_band_eV": 0.8}, "ground_state": {"method": "r²SCAN+rVV10", "program": "dft", "energy_above_hull_meV_per_atom": 87, "magnetic_order": "none"}, "run_times": {"this_property": ["r²SCAN+rVV10 single point with band energies, 6 runs (8 atoms, 32 k-points): from 4 s (bands at 46 k-points) to 26 s (bands at 288 k-points) on 16 vCPUs, summing to 95 s.", "BoltzTraP2, band interpolation and Boltzmann transport (8 atoms, 3 bands, 679 irreducible k-points): 12 s on 4 vCPUs (AMD EPYC).", "Together these used 26 vCPU-minutes."]}}